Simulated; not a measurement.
{"formula": "SrAgTeF", "space_group": "P4/nmm", "property": "Seebeck coefficient against doping and temperature", "of": {"carriers": "electrons"}, "method": {"name": "Boltzmann equation at a constant relaxation time, on r²SCAN's bands with spin–orbit coupling", "program": "The DFT code and BoltzTraP2 26.3.1", "known_error": "In our only tests with gaps over 1 eV in r²SCAN, on three oxides and TiCoSb, whose gaps reach 2.2 eV, it fell short of all 14 measured coefficients, typically by a third. Our checks add no k-points between the lines that a note describes, so a value can occasionally be off by several times what they show, above all where many bands cross near an edge, as in a supercell."}, "notes": ["Each mass is that of one parabolic band with as many electrons and the same conductivity or Seebeck coefficient.", "The values without an axis are for grains of all orientations side by side.", "While one sign of carrier conducts, the coefficient depends on how the relaxation time changes with energy, and not on its length. The second set of values has scattering in proportion to the density of states, which in doped crystals missed measurements by more, nearly always falling short, and sometimes had the wrong sign.", "The highest power factor is sought among the dopings of 10¹⁷ to 10²¹ per cm³ that give the coefficient the carriers' own sign, and leave the Fermi level within 0.5 eV of the gap.", "Doping only moves the Fermi level in the static crystal's bands, which is crude at 10²¹ per cm³. Phonon drag and polarons are left out, and whether the crystal can be so doped or so heated isn't calculated.", "The remaining notes are on the crystal's structure and ground state.", "r²SCAN puts Cu's and Ag's filled d levels too high, so such a compound's gap is typically 0.6 to 1.1 eV too narrow, and can close.", "With spin–orbit coupling a gap in r²SCAN is usually too narrow, so it needn't be nearer the real one than the gap without."], "caution": "Some of these results are doubtful; see the notes after them.", "values": {"net_doping_per_cm3": [1e+18, 1e+19, 1e+20, 1e+21], "seebeck_coefficient_microvolt_per_K": {"300 K": [-323, -144, -40, null], "600 K": [-415, -225, -79, null], "900 K": [-473, -279, -116, null]}, "seebeck_coefficient_with_scattering_by_density_of_states_microvolt_per_K": {"300 K": [-275, -103, -15, null], "600 K": [-360, -172, -34, null], "900 K": [-412, -218, -56, null]}, "seebeck_coefficient_by_axis_microvolt_per_K": {"a": {"300 K": [-322, -143, -40, null], "600 K": [-414, -223, -78, null], "900 K": [-472, -278, -116, null]}, "c": {"300 K": [-325, -146, -42, null], "600 K": [-419, -228, -81, null], "900 K": [-475, -281, -115, null]}}, "conductivity_over_relaxation_time_1e18_per_ohm_m_s": {"300 K": [0.1, 0.98, 7.9, null], "600 K": [0.094, 0.91, 7.6, null], "900 K": [0.085, 0.83, 7.1, null]}, "conductivity_over_relaxation_time_by_axis_1e18_per_ohm_m_s": {"a": {"300 K": [0.11, 1.1, 8.4, null], "600 K": [0.1, 0.98, 8.0, null], "900 K": [0.091, 0.9, 7.5, null]}, "c": {"300 K": [0.084, 0.82, 6.9, null], "600 K": [0.079, 0.77, 6.6, null], "900 K": [0.073, 0.71, 6.2, null]}}, "undoped_seebeck_coefficient_microvolt_per_K": {"900 K": -438}, "undoped_seebeck_coefficient_with_scattering_by_density_of_states_microvolt_per_K": {"900 K": -879}, "undoped_seebeck_coefficient_by_axis_microvolt_per_K": {"a": {"900 K": -280}, "c": {"900 K": -1034}}, "undoped_conductivity_over_relaxation_time_1e18_per_ohm_m_s": {"900 K": 0.00017}, "undoped_conductivity_over_relaxation_time_by_axis_1e18_per_ohm_m_s": {"a": {"900 K": 0.0002}, "c": {"900 K": 0.00011}}, "undoped_carriers_of_each_sign_per_cm3": {"900 K": 1400000000000000.0}, "fermi_level_above_the_conduction_band_bottom_eV": {"300 K": [-0.03, 0.05, 0.26, null], "600 K": [-0.12, 0.01, 0.24, null], "900 K": [-0.23, -0.04, 0.22, null]}, "conductivity_mass_in_electron_masses": {"300 K": [0.28, 0.29, 0.36, null], "600 K": [0.3, 0.31, 0.37, null], "900 K": [0.33, 0.34, 0.4, null]}, "seebeck_mass_in_electron_masses": {"300 K": [0.26, 0.27, 0.29, null], "600 K": [0.27, 0.28, 0.3, null], "900 K": [0.28, 0.29, 0.31, null]}, "highest_power_factor_over_relaxation_time_1e10_W_per_m_K2_s": {"300 K": 2.0, "600 K": 5.5, "900 K": 9.6}, "doping_at_that_power_factor_per_cm3": {"300 K": 1e+19, "600 K": 3e+19, "900 K": 7e+19}, "seebeck_coefficient_at_that_power_factor_microvolt_per_K": {"300 K": -132, "600 K": -136, "900 K": -140}, "gap_of_these_bands_eV": 1.65}, "structure": {"origin_choice": 2, "cell": {"a": 4.333, "c": 9.697}, "sites": [["Ag", "2a", 0.75, 0.25, 0], ["Sr", "2c", 0.25, 0.25, 0.3657], ["Te", "2c", 0.25, 0.25, 0.8013], ["F", "2b", 0.75, 0.25, 0.5]], "relaxed_in": "r²SCAN", "starting_structure": "a calculated one from the Materials Project"}, "ground_state": {"method": "r²SCAN", "program": "dft", "energy_above_hull_meV_per_atom": 0, "magnetic_order": "none"}, "notes_on_the_results": {"notes": ["The bands have a gap of 1.65 eV, against a gap of 1.86 eV without spin–orbit coupling.", "Within 0.3 eV of their bottom, the conduction bands have minima at Γ (one valley).", "The sums count the calculated bands' states within 1.2 eV of the band edges, with BoltzTraP2's limit on the Fermi function's argument (fd._FD_XMAX) set to 60. For the second set, our script finds the mean squared velocity at each energy in bins of 0.005 meV, on up to eight randomly shifted k-meshes.", "BoltzTraP2 interpolated the bands from 207 k-points that symmetry leaves distinct, and misses further points near the edges by about 1 meV. The crystal's lattice planes lie up to 9.7 Å apart, so each k-point near a band edge was put on a line of 12 across the zone, at right angles to those planes. As a check, the sums were repeated with lines of half as many, and with a Fourier series that is smoother from one line to the next, each time with other random shifts. That changes the given tables of Seebeck coefficients and conductivities by 1% or less, with a coefficient's size taken as at least 86 μV/K and at most 500.", "The undoped values hang on the gap, and the coefficient above all on the assumption that electrons and holes have the same relaxation time. At 900 K they hold only for a perfect crystal, since a real one's defects can outnumber so few carriers. At 300 and 600 K so few carriers cross the gap that they aren't given.", "A null Seebeck coefficient at one doping is where the Fermi level would lie over 0.5 eV beyond the gap, which wasn't calculated."]}, "run_times": {"this_property": ["r²SCAN+SOC single point with band energies, 3 runs (8 atoms, 64 k-points): from 14 s (bands at 32 k-points) to 16 s (bands at 43 k-points) on 16 vCPUs (AMD EPYC), summing to 44 s.", "r²SCAN+SOC single point with band energies (8 atoms, 64 k-points, bands at 107 k-points): 2.0 min on 4 vCPUs (Intel Xeon).", "BoltzTraP2, band interpolation and Boltzmann transport, 3 runs (8 atoms, 5 bands): from 8 s (207 irreducible k-points) to 9 s (145 irreducible k-points) on 4 vCPUs (AMD EPYC), summing to 26 s.", "BoltzTraP2, band interpolation and search for valleys (8 atoms, 5 bands, 106 irreducible k-points): 2 s on 4 vCPUs (AMD EPYC).", "Together these used 22 vCPU-minutes."]}}